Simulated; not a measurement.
{"material": "amorphous Al₀.₆Si₀.₄O₁.₇ on InAs", "family": "amorphous insulators on silicon, germanium and other cubic channels", "design": {"channel": "InAs", "host": "Al", "guest": "Si", "share": 0.4, "nitrogen": 0}, "what": "one periodic stack of amorphous Al₀.₆Si₀.₄O₁.₇ and InAs(001), with two interfaces", "formula": "Al40In48As40O126Si27", "method": "A stack is periodic, with two abrupt interfaces on InAs(001), and has no native oxide, interlayer, hydrogen or fixed charge. Both of the channel's faces end in In. The insulator has just enough extra anions to take the electrons of the faces' cut bonds. The insulator was melted and quenched between the faces by the learned potential PET-MAD, with every mass set to 25 u, under restraints that keep the channel whole, its back bonds free of anions, the anions apart and the film unpolarised. Then r²SCAN relaxed it for up to about eight steps at one k-point, with the channel's inner planes held, and lined up the two sides by the potentials at their atoms. The insulator's edges are medians over 6 cells of the glass alone, which PET-MAD quenched and r²SCAN relaxed. They are from PBE0 with 1/ε∞ of exact exchange, in one snapshot of PET-MAD's zero-point and 300 K vibrations. The channel's edges are HSE06's at r²SCAN's lattice, with the valence edge raised as spin–orbit coupling raises r²SCAN's. The code is our DFT code, but for the channel's lattice and spin–orbit shift and the glass's ε∞, which are VASP's.", "check_against_measurements": {"summary": "This method failed its check, against internal photoemission from one group on 12 channels and photoemission from seven groups on silicon. Between channels, a change in the insulator's conduction edge over the channel's valence edge was 0.68 eV off (root mean square), where 0.5 was allowed and predicting no change gives 0.70. A change of insulator was 0.69 eV off for electrons, against 0.64, and 0.87 for holes, against 0.92. Without silica, both were about twice as far off as predicting no change. Against internal photoemission, the conduction edges of insulators other than silica lay 0.5 eV too low on silicon, on average, and 0.5 eV too high on germanium. Barriers for holes were 0.7 eV too high on average, and Al₂O₃'s and HfO₂'s on silicon 0.9 to 2.3 eV too high. Nine of the alloy channels weren't compared, SiGe among them. The channel's gap, which the barrier for electrons subtracts, is unchecked, as are the density, the permittivity and the bonds.", "properties": {}}, "caveats": ["The potential feels no long-range field, and it sets where the ions near the interface end up, and so the interface's dipole. Melting eight pairs again in r²SCAN moved their mean barriers by up to 0.7 eV, and the standard errors leave that out.", "A stack has a gap if r²SCAN gives it over 0.3 eV at its one k-point. The others are averaged in, and the mean is unsound if they are the majority.", "By our own rule, a cell is partly crystallised if its cations' strongest Bragg peak is over half a perfect crystal's. Glassy ones have 0.15 to 0.4 of it, and some lie between.", "The hybrid's gaps of these glasses can miss those of real films by about 2 eV either way. Silica's is 9.9 eV against a measured 8.9 (Afanas'ev and Stesmans, 2000)."], "against_photoemission": "This very pair wasn't compared. In the check's Al₂O₃ on InAs, the insulator's conduction edge over the channel's valence edge is 0.26 eV above one group's measured value, and the barrier for holes is 0.80 eV above what follows from that group's gap of the insulator. This design may miss by another amount.", "this_stack": {"electron_barrier_ev": 3.538, "hole_barrier_ev": 4.365, "r2scan_gap_at_one_k_point_ev": 1.071}, "mean_of_all_stacks": {"electron_barrier_ev": 4.294, "hole_barrier_ev": 3.61, "percent_with_a_gap": 100.0}, "partly_crystallised": false, "strongest_bragg_peak_of_the_cations": 0.138, "mean_atom_of_the_channel_faces": {"bonds_to_insulator_anions": 2.188, "bonds_to_insulator_cations": 0.438, "bonds_along_the_face": 0.0, "share_with_under_four_bonds": 0.062}, "largest_force_left_ev_angstrom": 0.07, "quench_ps": 13.8, "structure_from_learned_potential": {"lattice_angstrom": [[12.219, 0.0, 0.0], [0.0, 12.219, 0.0], [0.0, 0.0, 34.334]], "sites_fractional": [["In", 0.0019, 0.0116, 0.4348], ["In", 0.2527, 0.2728, 0.4321], ["In", 0.9526, 0.4742, 0.4402], ["In", 0.2406, 0.7709, 0.4428], ["In", 0.5074, 0.0265, 0.4661], ["In", 0.7564, 0.232, 0.445], ["In", 0.5025, 0.5057, 0.4382], ["In", 0.7436, 0.737, 0.446], ["As", 0.115, 0.3935, 0.3961], ["As", 0.3868, 0.123, 0.4051], ["As", 0.1218, 0.8773, 0.3938], ["As", 0.3722, 0.6397, 0.4008], ["As", 0.6303, 0.3676, 0.4015], ["As", 0.8663, 0.1239, 0.3934], ["As", 0.6147, 0.8805, 0.4106], ["As", 0.8717, 0.6312, 0.3968], ["In", 0.0003, 0.2514, 0.355], ["In", 0.2574, 0.0051, 0.3565], ["In", 0.0003, 0.748, 0.3529], ["In", 0.2546, 0.5093, 0.3556], ["In", 0.5038, 0.2472, 0.3566], ["In", 0.7384, 0.99, 0.3568], ["In", 0.5041, 0.7594, 0.3574], ["In", 0.7478, 0.4973, 0.3551], ["As", 0.125, 0.125, 0.3114], ["As", 0.375, 0.375, 0.3114], ["As", 0.125, 0.625, 0.3114], ["As", 0.375, 0.875, 0.3114], ["As", 0.625, 0.125, 0.3114], ["As", 0.875, 0.375, 0.3114], ["As", 0.625, 0.625, 0.3114], ["As", 0.875, 0.875, 0.3114], ["In", 0.0, 0.0, 0.2669], ["In", 0.25, 0.25, 0.2669], ["In", 0.0, 0.5, 0.2669], ["In", 0.25, 0.75, 0.2669], ["In", 0.5, 0.0, 0.2669], ["In", 0.75, 0.25, 0.2669], ["In", 0.5, 0.5, 0.2669], ["In", 0.75, 0.75, 0.2669], ["As", 0.125, 0.375, 0.2224], ["As", 0.375, 0.125, 0.2224], ["As", 0.125, 0.875, 0.2224], ["As", 0.375, 0.625, 0.2224], ["As", 0.625, 0.375, 0.2224], ["As", 0.875, 0.125, 0.2224], ["As", 0.625, 0.875, 0.2224], ["As", 0.875, 0.625, 0.2224], ["In", 0.0, 0.25, 0.1779], ["In", 0.25, 0.0, 0.1779], ["In", 0.0, 0.75, 0.1779], ["In", 0.25, 0.5, 0.1779], ["In", 0.5, 0.25, 0.1779], ["In", 0.75, 0.0, 0.1779], ["In", 0.5, 0.75, 0.1779], ["In", 0.75, 0.5, 0.1779], ["As", 0.125, 0.125, 0.1335], ["As", 0.375, 0.375, 0.1335], ["As", 0.125, 0.625, 0.1335], ["As", 0.375, 0.875, 0.1335], ["As", 0.625, 0.125, 0.1335], ["As", 0.875, 0.375, 0.1335], ["As", 0.625, 0.625, 0.1335], ["As", 0.875, 0.875, 0.1335], ["In", 0.0033, 0.9968, 0.0916], ["In", 0.2519, 0.2519, 0.0885], ["In", 0.0132, 0.4899, 0.0908], ["In", 0.2539, 0.7474, 0.09], ["In", 0.5045, 0.9981, 0.0903], ["In", 0.7468, 0.253, 0.0904], ["In", 0.4972, 0.502, 0.0874], ["In", 0.7351, 0.736, 0.0794], ["As", 0.1394, 0.3853, 0.0396], ["As", 0.3856, 0.1277, 0.0468], ["As", 0.1326, 0.8772, 0.0452], ["As", 0.38, 0.6359, 0.0429], ["As", 0.623, 0.3719, 0.044], ["As", 0.8969, 0.1468, 0.0501], ["As", 0.6407, 0.8992, 0.0424], ["As", 0.8935, 0.6197, 0.0502], ["In", 0.978, 0.295, 0.0019], ["In", 0.2616, 0.0019, 0.0051], ["In", 0.0095, 0.7412, 0.0058], ["In", 0.2327, 0.5469, 0.9973], ["In", 0.5351, 0.221, 0.0012], ["In", 0.7765, 0.0347, 0.0048], ["In", 0.5376, 0.7474, 0.0029], ["In", 0.751, 0.5134, 0.0082], ["O", 0.6511, 0.644, 0.0271], ["O", 0.3515, 0.1364, 0.8812], ["Si", 0.6018, 0.8095, 0.8174], ["Al", 0.9961, 0.1069, 0.9204], ["O", 0.726, 0.0797, 0.7585], ["O", 0.022, 0.1882, 0.5153], ["O", 0.4795, 0.1791, 0.9454], ["O", 0.9072, 0.821, 0.7824], ["Al", 0.0852, 0.7667, 0.5837], ["Si", 0.9742, 0.7894, 0.6591], ["Si", 0.9013, 0.9207, 0.9378], ["O", 0.7349, 0.3058, 0.9132], ["O", 0.0801, 0.5758, 0.8875], ["Al", 0.0927, 0.4372, 0.791], ["Si", 0.8461, 0.5914, 0.6298], ["O", 0.577, 0.9595, 0.7175], ["Al", 0.6456, 0.396, 0.7661], ["O", 0.242, 0.2357, 0.4915], ["Al", 0.7101, 0.0985, 0.6045], ["Al", 0.5845, 0.0814, 0.9332], ["Al", 0.7105, 0.1268, 0.523], ["Si", 0.4518, 0.0161, 0.7126], ["O", 0.554, 0.3881, 0.5851], ["O", 0.3037, 0.2836, 0.6485], ["O", 0.8162, 0.9912, 0.8374], ["O", 0.4887, 0.1165, 0.7439], ["O", 0.508, 0.5499, 0.9326], ["Si", 0.9286, 0.2756, 0.5074], ["Al", 0.2912, 0.4311, 0.664], ["Al", 0.7237, 0.9563, 0.875], ["O", 0.1224, 0.1491, 0.8931], ["O", 0.78, 0.3212, 0.7617], ["Al", 0.5356, 0.9309, 0.6284], ["Al", 0.3595, 0.4629, 0.5018], ["Si", 0.6304, 0.5888, 0.9205], ["Si", 0.2057, 0.6636, 0.7864], ["O", 0.1493, 0.1377, 0.6201], ["O", 0.8532, 0.5163, 0.4861], ["O", 0.6521, 0.1117, 0.4752], ["Si", 0.1382, 0.2662, 0.9181], ["O", 0.1728, 0.0094, 0.5139], ["O", 0.0948, 0.7242, 0.7969], ["Si", 0.435, 0.6561, 0.6823], ["O", 0.7032, 0.6088, 0.5295], ["O", 0.0155, 0.8527, 0.8485], ["Si", 0.6173, 0.573, 0.8327], ["Al", 0.7566, 0.9131, 0.6657], ["O", 0.4041, 0.5219, 0.6907], ["O", 0.0182, 0.9565, 0.9136], ["Si", 0.4115, 0.6902, 0.8373], ["Si", 0.5607, 0.8534, 0.5471], ["Al", 0.2429, 0.2181, 0.6996], ["O", 0.6405, 0.8436, 0.6444], ["O", 0.9589, 0.1016, 0.6628], ["Al", 0.5679, 0.3391, 0.5372], ["Al", 0.6089, 0.3143, 0.6273], ["Al", 0.8681, 0.7934, 0.7358], ["O", 0.552, 0.9471, 0.9295], ["Si", 0.1935, 0.8798, 0.5144], ["O", 0.5432, 0.6169, 0.5793], ["O", 0.271, 0.736, 0.754], ["O", 0.1046, 0.2513, 0.6816], ["O", 0.9035, 0.1432, 0.882], ["O", 0.735, 0.2397, 0.6221], ["O", 0.5973, 0.2571, 0.7893], ["O", 0.2545, 0.3614, 0.7129], ["O", 0.6557, 0.4761, 0.8054], ["Al", 0.8396, 0.1839, 0.6573], ["O", 0.2754, 0.5929, 0.9377], ["Al", 0.0636, 0.5441, 0.6289], ["Si", 0.3578, 0.7866, 0.7247], ["Al", 0.7282, 0.1969, 0.7845], ["O", 0.4975, 0.8395, 0.5901], ["O", 0.528, 0.766, 0.5147], ["O", 0.9598, 0.6491, 0.648], ["Si", 0.0476, 0.1816, 0.6445], ["O", 0.9822, 0.1182, 0.8052], ["Si", 0.0997, 0.8767, 0.8839], ["O", 0.9117, 0.8381, 0.9729], ["Al", 0.8106, 0.4133, 0.9306], ["O", 0.267, 0.5133, 0.5335], ["O", 0.3301, 0.7393, 0.6793], ["O", 0.0349, 0.2281, 0.9482], ["O", 0.8048, 0.2222, 0.5054], ["O", 0.6159, 0.8668, 0.8605], ["O", 0.6759, 0.0902, 0.8916], ["Si", 0.6798, 0.9611, 0.7467], ["Al", 0.1344, 0.1313, 0.4936], ["Al", 0.3429, 0.1607, 0.9304], ["Si", 0.8868, 0.1001, 0.8358], ["O", 0.9656, 0.2645, 0.6205], ["Si", 0.2449, 0.2275, 0.7885], ["O", 0.0062, 0.4549, 0.8291], ["O", 0.9515, 0.768, 0.555], ["Al", 0.1124, 0.3838, 0.705], ["O", 0.2719, 0.05, 0.9515], ["Si", 0.4875, 0.2353, 0.7624], ["O", 0.8278, 0.761, 0.4981], ["Al", 0.4917, 0.0946, 0.5618], ["O", 0.186, 0.8319, 0.5577], ["Al", 0.1422, 0.645, 0.9241], ["O", 0.8917, 0.048, 0.9548], ["Si", 0.3342, 0.2394, 0.5251], ["O", 0.4764, 0.5452, 0.4999], ["O", 0.1051, 0.3666, 0.8915], ["O", 0.47, 0.7881, 0.8122], ["Si", 0.0212, 0.4641, 0.8758], ["O", 0.7755, 0.6857, 0.7278], ["O", 0.1984, 0.947, 0.8677], ["O", 0.1867, 0.1668, 0.7494], ["O", 0.6565, 0.1185, 0.9764], ["O", 0.6598, 0.4073, 0.5062], ["O", 0.8587, 0.2838, 0.6943], ["Al", 0.529, 0.4464, 0.6988], ["O", 0.1244, 0.1279, 0.4427], ["O", 0.9347, 0.3658, 0.5414], ["O", 0.4743, 0.7125, 0.7237], ["Al", 0.5346, 0.8171, 0.9127], ["O", 0.3474, 0.42, 0.4531], ["O", 0.1148, 0.4293, 0.5969], ["Al", 0.2321, 0.0821, 0.8661], ["O", 0.9208, 0.4896, 0.6131], ["O", 0.7748, 0.903, 0.7186], ["O", 0.6801, 0.8077, 0.5644], ["O", 0.0697, 0.8216, 0.6303], ["O", 0.3864, 0.1275, 0.6009], ["O", 0.6612, 0.5826, 0.4579], ["O", 0.8036, 0.8937, 0.9097], ["O", 0.7683, 0.0607, 0.5616], ["Al", 0.2642, 0.2078, 0.6054], ["O", 0.4263, 0.7262, 0.8835], ["O", 0.7736, 0.6602, 0.5992], ["O", 0.637, 0.7198, 0.9251], ["O", 0.5765, 0.045, 0.6014], ["Al", 0.6128, 0.7276, 0.6093], ["O", 0.9832, 0.7926, 0.7054], ["O", 0.304, 0.8513, 0.4891], ["O", 0.0942, 0.934, 0.7803], ["O", 0.3714, 0.9178, 0.7288], ["O", 0.7233, 0.5249, 0.9465], ["Si", 0.726, 0.519, 0.4945], ["O", 0.8591, 0.3924, 0.9791], ["O", 0.907, 0.448, 0.8973], ["O", 0.2877, 0.6655, 0.8246], ["O", 0.1413, 0.4859, 0.6694], ["O", 0.4604, 0.0007, 0.6633], ["Al", 0.2263, 0.5148, 0.5804], ["O", 0.6614, 0.6913, 0.817], ["O", 0.136, 0.7814, 0.9123], ["O", 0.6597, 0.5513, 0.8763], ["O", 0.2653, 0.2754, 0.5624], ["O", 0.2128, 0.1212, 0.8161], ["O", 0.0952, 0.6279, 0.9733], ["O", 0.9292, 0.9548, 0.4829], ["O", 0.6513, 0.8879, 0.7844], ["O", 0.5356, 0.2281, 0.6565], ["O", 0.3738, 0.2525, 0.7844], ["Si", 0.7596, 0.5675, 0.7113], ["Al", 0.9567, 0.8313, 0.5051], ["O", 0.3415, 0.4946, 0.6169], ["O", 0.5712, 0.4397, 0.6512], ["O", 0.3473, 0.1209, 0.6947], ["O", 0.0137, 0.3739, 0.7442], ["O", 0.443, 0.7654, 0.9538], ["O", 0.5416, 0.9764, 0.5297], ["Al", 0.9832, 0.3727, 0.5876], ["O", 0.8575, 0.4886, 0.7253], ["O", 0.5961, 0.199, 0.5474], ["O", 0.858, 0.8358, 0.6459], ["Al", 0.1045, 0.0709, 0.7837], ["O", 0.0972, 0.8072, 0.4896], ["Al", 0.7983, 0.7234, 0.549], ["O", 0.4007, 0.1258, 0.5228], ["Al", 0.4039, 0.6457, 0.9283], ["Al", 0.5553, 0.632, 0.5284], ["Si", 0.0258, 0.8359, 0.8013], ["O", 0.5186, 0.3467, 0.7359], ["O", 0.1715, 0.5429, 0.7718], ["Al", 0.4267, 0.1449, 0.6505], ["O", 0.1804, 0.3316, 0.8011], ["Al", 0.7625, 0.2028, 0.8834], ["O", 0.4277, 0.3373, 0.5192], ["O", 0.7611, 0.5615, 0.6639], ["Si", 0.8795, 0.36, 0.7309], ["O", 0.7896, 0.199, 0.8301], ["O", 0.7544, 0.0531, 0.6515], ["Al", 0.4957, 0.512, 0.6116], ["O", 0.1377, 0.6298, 0.5961], ["O", 0.4832, 0.5793, 0.8317], ["O", 0.9278, 0.3176, 0.4613], ["O", 0.6467, 0.4986, 0.7248], ["O", 0.5208, 0.6495, 0.6467], ["O", 0.2537, 0.2747, 0.9391]]}, "structure_after_r2scan": {"lattice_angstrom": [[12.219, 0.0, 0.0], [0.0, 12.219, 0.0], [0.0, 0.0, 34.334]], "sites_fractional": [["In", 0.9961, 0.0055, 0.4357], ["In", 0.2474, 0.2624, 0.4324], ["In", 0.9524, 0.4692, 0.4423], ["In", 0.2388, 0.7682, 0.4422], ["In", 0.5027, 0.0159, 0.4653], ["In", 0.749, 0.2269, 0.4449], ["In", 0.4968, 0.4999, 0.4382], ["In", 0.7399, 0.7298, 0.4463], ["As", 0.1132, 0.3898, 0.3975], ["As", 0.3856, 0.1174, 0.4054], ["As", 0.1188, 0.875, 0.394], ["As", 0.37, 0.637, 0.401], ["As", 0.628, 0.3649, 0.4017], ["As", 0.8643, 0.1216, 0.394], ["As", 0.6132, 0.8757, 0.4109], ["As", 0.873, 0.6269, 0.3982], ["In", 0.9985, 0.2499, 0.3555], ["In", 0.2551, 0.0033, 0.3568], ["In", 0.9977, 0.7453, 0.3531], ["In", 0.2515, 0.5057, 0.3561], ["In", 0.5008, 0.2447, 0.3568], ["In", 0.7367, 0.9884, 0.3572], ["In", 0.5023, 0.757, 0.3576], ["In", 0.7472, 0.4965, 0.3558], ["As", 0.125, 0.125, 0.3114], ["As", 0.375, 0.375, 0.3114], ["As", 0.125, 0.625, 0.3114], ["As", 0.375, 0.875, 0.3114], ["As", 0.625, 0.125, 0.3114], ["As", 0.875, 0.375, 0.3114], ["As", 0.625, 0.625, 0.3114], ["As", 0.875, 0.875, 0.3114], ["In", 0.0, 0.0, 0.2669], ["In", 0.25, 0.25, 0.2669], ["In", 0.0, 0.5, 0.2669], ["In", 0.25, 0.75, 0.2669], ["In", 0.5, 0.0, 0.2669], ["In", 0.75, 0.25, 0.2669], ["In", 0.5, 0.5, 0.2669], ["In", 0.75, 0.75, 0.2669], ["As", 0.125, 0.375, 0.2224], ["As", 0.375, 0.125, 0.2224], ["As", 0.125, 0.875, 0.2224], ["As", 0.375, 0.625, 0.2224], ["As", 0.625, 0.375, 0.2224], ["As", 0.875, 0.125, 0.2224], ["As", 0.625, 0.875, 0.2224], ["As", 0.875, 0.625, 0.2224], ["In", 0.0, 0.25, 0.1779], ["In", 0.25, 0.0, 0.1779], ["In", 0.0, 0.75, 0.1779], ["In", 0.25, 0.5, 0.1779], ["In", 0.5, 0.25, 0.1779], ["In", 0.75, 0.0, 0.1779], ["In", 0.5, 0.75, 0.1779], ["In", 0.75, 0.5, 0.1779], ["As", 0.125, 0.125, 0.1335], ["As", 0.375, 0.375, 0.1335], ["As", 0.125, 0.625, 0.1335], ["As", 0.375, 0.875, 0.1335], ["As", 0.625, 0.125, 0.1335], ["As", 0.875, 0.375, 0.1335], ["As", 0.625, 0.625, 0.1335], ["As", 0.875, 0.875, 0.1335], ["In", 0.0036, 0.996, 0.0913], ["In", 0.2513, 0.2512, 0.0887], ["In", 0.0137, 0.4895, 0.0902], ["In", 0.2517, 0.7488, 0.0896], ["In", 0.5037, 0.9988, 0.0898], ["In", 0.7469, 0.2523, 0.0901], ["In", 0.4968, 0.5023, 0.0871], ["In", 0.7313, 0.7351, 0.0781], ["As", 0.1389, 0.3823, 0.0388], ["As", 0.384, 0.128, 0.0462], ["As", 0.1298, 0.8755, 0.0438], ["As", 0.3757, 0.6345, 0.0424], ["As", 0.6218, 0.3707, 0.0436], ["As", 0.8961, 0.1454, 0.0496], ["As", 0.6375, 0.8988, 0.0411], ["As", 0.8913, 0.6187, 0.0501], ["In", 0.9746, 0.2937, 0.0015], ["In", 0.2603, 0.0005, 0.0048], ["In", 0.0066, 0.7375, 0.0049], ["In", 0.2288, 0.5445, 0.9966], ["In", 0.5334, 0.2206, 0.0005], ["In", 0.7737, 0.0345, 0.0045], ["In", 0.5312, 0.7459, 0.0029], ["In", 0.7484, 0.5135, 0.0081], ["O", 0.6466, 0.643, 0.0266], ["O", 0.3475, 0.1335, 0.8807], ["Si", 0.6015, 0.8011, 0.8175], ["Al", 0.9922, 0.1044, 0.92], ["O", 0.7194, 0.0705, 0.7582], ["O", 0.0169, 0.1828, 0.5172], ["O", 0.4765, 0.1769, 0.9448], ["O", 0.9037, 0.8184, 0.7813], ["Al", 0.0827, 0.7553, 0.5833], ["Si", 0.9711, 0.7797, 0.6582], ["Si", 0.8968, 0.919, 0.9377], ["O", 0.7379, 0.3051, 0.9118], ["O", 0.0854, 0.5726, 0.8849], ["Al", 0.0854, 0.4309, 0.7911], ["Si", 0.8405, 0.5827, 0.6299], ["O", 0.5657, 0.9459, 0.7215], ["Al", 0.6391, 0.3883, 0.7654], ["O", 0.2356, 0.2295, 0.4925], ["Al", 0.705, 0.0932, 0.6033], ["Al", 0.5817, 0.0797, 0.9325], ["Al", 0.704, 0.1189, 0.5222], ["Si", 0.4448, 0.0071, 0.7129], ["O", 0.5464, 0.3817, 0.5841], ["O", 0.2972, 0.2751, 0.6487], ["O", 0.8108, 0.986, 0.8375], ["O", 0.4806, 0.1113, 0.7425], ["O", 0.503, 0.5476, 0.9337], ["Si", 0.9219, 0.2681, 0.5081], ["Al", 0.285, 0.4222, 0.6636], ["Al", 0.7172, 0.9544, 0.8751], ["O", 0.1186, 0.1459, 0.8928], ["O", 0.7732, 0.313, 0.7603], ["Al", 0.5335, 0.9241, 0.6283], ["Al", 0.3527, 0.4539, 0.5011], ["Si", 0.6251, 0.5825, 0.9199], ["Si", 0.1985, 0.6575, 0.7854], ["O", 0.1434, 0.1286, 0.6205], ["O", 0.8475, 0.5099, 0.4868], ["O", 0.6443, 0.1052, 0.4748], ["Si", 0.1339, 0.2631, 0.9178], ["O", 0.1639, 0.0024, 0.5158], ["O", 0.0881, 0.7171, 0.7975], ["Si", 0.4279, 0.648, 0.6817], ["O", 0.6965, 0.6005, 0.5297], ["O", 0.0108, 0.85, 0.8478], ["Si", 0.6125, 0.5631, 0.8328], ["Al", 0.7564, 0.9076, 0.664], ["O", 0.3986, 0.5133, 0.6898], ["O", 0.0125, 0.9538, 0.9127], ["Si", 0.4087, 0.6843, 0.8357], ["Si", 0.557, 0.846, 0.5471], ["Al", 0.2389, 0.21, 0.6991], ["O", 0.6384, 0.837, 0.6443], ["O", 0.9537, 0.0922, 0.6647], ["Al", 0.5616, 0.3317, 0.5363], ["Al", 0.6028, 0.309, 0.6261], ["Al", 0.8624, 0.7873, 0.7353], ["O", 0.5529, 0.9445, 0.9279], ["Si", 0.188, 0.8733, 0.5149], ["O", 0.5368, 0.6105, 0.5795], ["O", 0.2576, 0.7288, 0.7513], ["O", 0.0991, 0.2427, 0.682], ["O", 0.8998, 0.1391, 0.8812], ["O", 0.7282, 0.2339, 0.6212], ["O", 0.5917, 0.2493, 0.7884], ["O", 0.2493, 0.3533, 0.7128], ["O", 0.652, 0.4689, 0.8044], ["Al", 0.8373, 0.1791, 0.6556], ["O", 0.2721, 0.5935, 0.9376], ["Al", 0.0573, 0.5329, 0.6288], ["Si", 0.3471, 0.7787, 0.7229], ["Al", 0.7222, 0.1888, 0.7835], ["O", 0.4945, 0.8322, 0.5905], ["O", 0.5237, 0.7589, 0.5147], ["O", 0.9551, 0.6403, 0.647], ["Si", 0.0425, 0.1704, 0.6457], ["O", 0.9791, 0.1098, 0.8049], ["Si", 0.0938, 0.8736, 0.8835], ["O", 0.9088, 0.8356, 0.9724], ["Al", 0.8091, 0.4136, 0.9305], ["O", 0.256, 0.4987, 0.5325], ["O", 0.3227, 0.7305, 0.6775], ["O", 0.0313, 0.2252, 0.9479], ["O", 0.7993, 0.213, 0.5046], ["O", 0.6113, 0.8627, 0.86], ["O", 0.6714, 0.0902, 0.8906], ["Si", 0.6755, 0.9506, 0.7466], ["Al", 0.1281, 0.1249, 0.4948], ["Al", 0.3399, 0.1599, 0.9298], ["Si", 0.8825, 0.0939, 0.8353], ["O", 0.9562, 0.2509, 0.6216], ["Si", 0.2398, 0.2216, 0.7882], ["O", 0.9991, 0.4484, 0.8292], ["O", 0.9486, 0.759, 0.5554], ["Al", 0.1073, 0.3755, 0.7054], ["O", 0.2689, 0.0495, 0.9511], ["Si", 0.4812, 0.2289, 0.7617], ["O", 0.8236, 0.7519, 0.4989], ["Al", 0.4861, 0.0868, 0.5618], ["O", 0.1842, 0.8209, 0.5577], ["Al", 0.1389, 0.6419, 0.9233], ["O", 0.8902, 0.0462, 0.9549], ["Si", 0.329, 0.2316, 0.5255], ["O", 0.4687, 0.5378, 0.5006], ["O", 0.0991, 0.3633, 0.8914], ["O", 0.47, 0.781, 0.8108], ["Si", 0.0188, 0.4633, 0.8756], ["O", 0.7692, 0.6789, 0.7295], ["O", 0.1939, 0.9431, 0.8678], ["O", 0.1833, 0.159, 0.7493], ["O", 0.6534, 0.117, 0.9759], ["O", 0.6538, 0.3994, 0.5054], ["O", 0.8537, 0.2794, 0.693], ["Al", 0.5243, 0.4377, 0.6976], ["O", 0.1193, 0.1209, 0.4442], ["O", 0.9206, 0.3556, 0.5433], ["O", 0.4633, 0.7042, 0.7236], ["Al", 0.5342, 0.8142, 0.9111], ["O", 0.3425, 0.4125, 0.4525], ["O", 0.1059, 0.4164, 0.5972], ["Al", 0.2284, 0.078, 0.8662], ["O", 0.9133, 0.4769, 0.6151], ["O", 0.7694, 0.8964, 0.717], ["O", 0.6758, 0.7992, 0.5645], ["O", 0.0694, 0.8097, 0.6303], ["O", 0.3814, 0.1175, 0.6018], ["O", 0.6556, 0.5766, 0.4581], ["O", 0.796, 0.8946, 0.9107], ["O", 0.7627, 0.0535, 0.5607], ["Al", 0.2591, 0.1976, 0.6059], ["O", 0.422, 0.721, 0.8819], ["O", 0.7693, 0.6502, 0.5988], ["O", 0.6343, 0.7136, 0.9216], ["O", 0.5717, 0.0389, 0.6014], ["Al", 0.6073, 0.7206, 0.6092], ["O", 0.9763, 0.7817, 0.7046], ["O", 0.2989, 0.8501, 0.4889], ["O", 0.0934, 0.9268, 0.7799], ["O", 0.3599, 0.9098, 0.727], ["O", 0.7183, 0.5217, 0.9465], ["Si", 0.72, 0.512, 0.4943], ["O", 0.856, 0.3914, 0.9792], ["O", 0.9073, 0.4576, 0.8993], ["O", 0.2854, 0.6615, 0.822], ["O", 0.135, 0.4764, 0.6693], ["O", 0.4646, 0.996, 0.6642], ["Al", 0.2182, 0.5008, 0.5797], ["O", 0.6596, 0.6825, 0.8196], ["O", 0.1282, 0.7786, 0.9123], ["O", 0.6507, 0.5357, 0.8764], ["O", 0.2629, 0.2677, 0.5635], ["O", 0.2083, 0.1163, 0.8163], ["O", 0.0901, 0.6226, 0.9722], ["O", 0.9214, 0.9456, 0.4832], ["O", 0.6577, 0.8749, 0.7846], ["O", 0.5285, 0.2268, 0.6567], ["O", 0.3689, 0.2469, 0.7846], ["Si", 0.7533, 0.5619, 0.7118], ["Al", 0.9519, 0.8229, 0.5056], ["O", 0.3341, 0.4849, 0.6163], ["O", 0.5677, 0.4349, 0.6501], ["O", 0.3401, 0.1102, 0.6934], ["O", 0.0069, 0.3666, 0.744], ["O", 0.4427, 0.7643, 0.9521], ["O", 0.5375, 0.969, 0.5301], ["Al", 0.9736, 0.3606, 0.5888], ["O", 0.8514, 0.4823, 0.7253], ["O", 0.5904, 0.1918, 0.5473], ["O", 0.857, 0.8298, 0.6443], ["Al", 0.1024, 0.0638, 0.7839], ["O", 0.0922, 0.8008, 0.49], ["Al", 0.7939, 0.7139, 0.5491], ["O", 0.3941, 0.1175, 0.5236], ["Al", 0.4007, 0.6446, 0.9273], ["Al", 0.5491, 0.6245, 0.5284], ["Si", 0.0219, 0.8309, 0.8007], ["O", 0.5125, 0.3398, 0.7352], ["O", 0.1634, 0.5363, 0.7716], ["Al", 0.4245, 0.1371, 0.6507], ["O", 0.1738, 0.3254, 0.8], ["Al", 0.7603, 0.2008, 0.8823], ["O", 0.422, 0.3287, 0.5186], ["O", 0.7555, 0.5596, 0.6646], ["Si", 0.8732, 0.3535, 0.7301], ["O", 0.7859, 0.1932, 0.8288], ["O", 0.7523, 0.0474, 0.6498], ["Al", 0.489, 0.5048, 0.611], ["O", 0.1312, 0.6167, 0.5953], ["O", 0.4786, 0.5722, 0.8306], ["O", 0.9257, 0.3126, 0.4627], ["O", 0.6406, 0.4913, 0.7243], ["O", 0.5156, 0.6432, 0.6468], ["O", 0.25, 0.273, 0.9384]]}, "definitions": "The barrier for holes is the channel's valence edge less the insulator's, and that for electrons is the insulator's conduction edge less the channel's. By our own rule, the glass's valence edge passes over one filled level for every 20 anions, which in oxides usually puts it 0.2 to 0.7 eV under the highest, and with nitrogen can put it further. Its conduction edge passes over up to as many empty levels that are spread over fewer than ten atoms.", "run_times": ["r²SCAN and HSE06 on the channel's crystal in our DFT code (8 atoms): 52 s on 16 vCPUs (AMD EPYC).", "melt, quench and vibrations of the glass with PET-MAD, 6 runs (116 atoms): 2,317 to 2,415 s each on 4 vCPUs (AMD EPYC).", "r²SCAN relaxation of the glass in our DFT code, 6 runs (116 atoms): 118 to 211 s each on 16 vCPUs (AMD EPYC, Intel Xeon).", "levels of the glass in our DFT code, once with HSE06 and twice with dielectric-dependent PBE0, 6 runs (116 atoms): 167 to 314 s each on 16 vCPUs (AMD EPYC, Intel Xeon).", "melt and quench of the insulator on the channel with PET-MAD, 10 runs (281 atoms): 688 to 1,924 s each on 16 vCPUs (AMD EPYC, Intel Xeon).", "r²SCAN relaxation of the stack in our DFT code, 10 runs (281 atoms): 250 to 526 s each on 16 vCPUs (AMD EPYC, Intel Xeon)."]}